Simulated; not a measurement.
{"series": "Core levels after adsorption of hexyne on metals with adsorbed O", "what_changes": "the metal, with its usual cover of O", "about": "These values are gathered from the members' own records, and the series may have further members that aren't given here. A pair of members is compared in the methods that have both. The methods disagree on it if two put it in opposite orders, each by more than any stated margin, and it's otherwise too close to tell if one is within that margin. Signs are counted likewise. A percentage is null where the mean size is within the margin. Agreement between methods doesn't show that they're right.", "quantities": [{"quantity": "C 1s binding energy from the Fermi level, in eV", "methods_and_checks": ["Plane-wave PAW DFT in VASP 6.6.1, as the difference of total energies with and without a core hole, corrected on a surface for the hole's periodic images. Each functional takes the same structure, which r²SCAN+rVV10 in our DFT code relaxed, mostly from a learned potential's proposal. Each element's binding energies are tied to one measured line, so the functionals' agreement on their size shows little, and it's their changes between members that test them. The runs have a frozen core, and on our test molecules r²SCAN's 2p shifts of Al, Si, P and S were on average 6 to 7% larger than all-electron PySCF's, by up to 0.6 eV, and some metals' were off by as large a share or more. A small shift whose initial- and final-state parts nearly cancel can be off by a larger one. A member with unlike atoms of an element gives the sort that its note names. Unless the quantity names an element, that atom can be of another element from one member to the next, as the one that binds comes first. Outside metals each face has its own zero, its vacuum level, so a change of binding energy between faces includes that of their potentials, and spectra wouldn't show it as it stands. Members can differ in their site and coverage, and their own records have the known errors."], "members": [{"member": "Mo(110), with half a layer of O in threefold hollows (2×1)", "note": "1s of C in hexyne, bonded to 2 C, and to 3 Mo of the surface; its sort is unchecked against measurements", "r²SCAN": 283.57, "RPBE": 283.66, "PBEsol": 283.85}, {"member": "Ru(0001), with a quarter layer of O in hcp hollows (2×2)", "note": "1s of C in hexyne, bonded to 2 C, and to 2 Ru of the surface; its sort is unchecked against measurements", "r²SCAN": 283.54, "RPBE": 283.61, "PBEsol": 283.8}], "agreement": {"margin": 0.1, "all methods": {"on_each_member's_sign": {"agree": 2, "disagree": 0}, "on_each_pair's_order": {"agree": 0, "disagree": 0, "too_close_to_tell": 1}}, "RPBE against r²SCAN": {"on_each_member's_sign": {"agree": 2, "disagree": 0}, "on_each_pair's_order": {"agree": 0, "disagree": 0, "too_close_to_tell": 1}, "mean_difference": 0.08, "mean_absolute_difference_as_percent_of_the_mean_size": 0.0, "mean_absolute_difference_in_changes_between_members_as_percent_of_their_mean_size": null}, "PBEsol against r²SCAN": {"on_each_member's_sign": {"agree": 2, "disagree": 0}, "on_each_pair's_order": {"agree": 0, "disagree": 0, "too_close_to_tell": 1}, "mean_difference": 0.27, "mean_absolute_difference_as_percent_of_the_mean_size": 0.1, "mean_absolute_difference_in_changes_between_members_as_percent_of_their_mean_size": null}}}, {"quantity": "shift from free hexyne's C bonded to 2 C, in eV", "methods_and_checks": ["Plane-wave PAW DFT in VASP 6.6.1, as the difference of total energies with and without a core hole, corrected on a surface for the hole's periodic images. Each functional takes the same structure, which r²SCAN+rVV10 in our DFT code relaxed, mostly from a learned potential's proposal. Each element's binding energies are tied to one measured line, so the functionals' agreement on their size shows little, and it's their changes between members that test them. The runs have a frozen core, and on our test molecules r²SCAN's 2p shifts of Al, Si, P and S were on average 6 to 7% larger than all-electron PySCF's, by up to 0.6 eV, and some metals' were off by as large a share or more. A small shift whose initial- and final-state parts nearly cancel can be off by a larger one. A member with unlike atoms of an element gives the sort that its note names. Unless the quantity names an element, that atom can be of another element from one member to the next, as the one that binds comes first. Outside metals each face has its own zero, its vacuum level, so a change of binding energy between faces includes that of their potentials, and spectra wouldn't show it as it stands. Members can differ in their site and coverage, and their own records have the known errors."], "members": [{"member": "Mo(110), with half a layer of O in threefold hollows (2×1)", "note": "1s of C in hexyne, bonded to 2 C, and to 3 Mo of the surface; counted from free hexyne's C bonded to 2 C; its sort is unchecked against measurements", "r²SCAN": -1.14, "RPBE": -1.15, "PBEsol": -0.93}, {"member": "Ru(0001), with a quarter layer of O in hcp hollows (2×2)", "note": "1s of C in hexyne, bonded to 2 C, and to 2 Ru of the surface; counted from free hexyne's C bonded to 2 C; its sort is unchecked against measurements", "r²SCAN": -1.05, "RPBE": -1.07, "PBEsol": -0.83}], "agreement": {"margin": 0.1, "all methods": {"on_each_member's_sign": {"agree": 2, "disagree": 0}, "on_each_pair's_order": {"agree": 0, "disagree": 0, "too_close_to_tell": 1}}, "RPBE against r²SCAN": {"on_each_member's_sign": {"agree": 2, "disagree": 0}, "on_each_pair's_order": {"agree": 0, "disagree": 0, "too_close_to_tell": 1}, "mean_difference": -0.015, "mean_absolute_difference_as_percent_of_the_mean_size": 1.4, "mean_absolute_difference_in_changes_between_members_as_percent_of_their_mean_size": null}, "PBEsol against r²SCAN": {"on_each_member's_sign": {"agree": 2, "disagree": 0}, "on_each_pair's_order": {"agree": 0, "disagree": 0, "too_close_to_tell": 1}, "mean_difference": 0.215, "mean_absolute_difference_as_percent_of_the_mean_size": 19.6, "mean_absolute_difference_in_changes_between_members_as_percent_of_their_mean_size": null}}}, {"quantity": "shift from free hexyne's C bonded to 2 H and 2 C, in eV", "methods_and_checks": ["Plane-wave PAW DFT in VASP 6.6.1, as the difference of total energies with and without a core hole, corrected on a surface for the hole's periodic images. Each functional takes the same structure, which r²SCAN+rVV10 in our DFT code relaxed, mostly from a learned potential's proposal. Each element's binding energies are tied to one measured line, so the functionals' agreement on their size shows little, and it's their changes between members that test them. The runs have a frozen core, and on our test molecules r²SCAN's 2p shifts of Al, Si, P and S were on average 6 to 7% larger than all-electron PySCF's, by up to 0.6 eV, and some metals' were off by as large a share or more. A small shift whose initial- and final-state parts nearly cancel can be off by a larger one. A member with unlike atoms of an element gives the sort that its note names. Unless the quantity names an element, that atom can be of another element from one member to the next, as the one that binds comes first. Outside metals each face has its own zero, its vacuum level, so a change of binding energy between faces includes that of their potentials, and spectra wouldn't show it as it stands. Members can differ in their site and coverage, and their own records have the known errors."], "members": [{"member": "Mo(110), with half a layer of O in threefold hollows (2×1)", "note": "1s of C in hexyne, bonded to 2 H and 2 C; the mean of 1 at -1.85 and 1 at -1.69 in r²SCAN; counted from free hexyne's C bonded to 2 H and 2 C; its sort is unchecked against measurements", "r²SCAN": -1.77, "RPBE": -1.82, "PBEsol": -1.66}, {"member": "Ru(0001), with a quarter layer of O in hcp hollows (2×2)", "note": "1s of C in hexyne, bonded to 2 H and 2 C; counted from free hexyne's C bonded to 2 H and 2 C; its sort is unchecked against measurements", "r²SCAN": -1.44, "RPBE": -1.51, "PBEsol": -1.31}], "agreement": {"margin": 0.1, "all methods": {"on_each_member's_sign": {"agree": 2, "disagree": 0}, "on_each_pair's_order": {"agree": 1, "disagree": 0}}, "RPBE against r²SCAN": {"on_each_member's_sign": {"agree": 2, "disagree": 0}, "on_each_pair's_order": {"agree": 1, "disagree": 0}, "mean_difference": -0.06, "mean_absolute_difference_as_percent_of_the_mean_size": 3.7, "mean_absolute_difference_in_changes_between_members_as_percent_of_their_mean_size": 6.1}, "PBEsol against r²SCAN": {"on_each_member's_sign": {"agree": 2, "disagree": 0}, "on_each_pair's_order": {"agree": 1, "disagree": 0}, "mean_difference": 0.12, "mean_absolute_difference_as_percent_of_the_mean_size": 7.5, "mean_absolute_difference_in_changes_between_members_as_percent_of_their_mean_size": 6.1}}}, {"quantity": "shift from free hexyne's C bonded to 3 H and C, in eV", "methods_and_checks": ["Plane-wave PAW DFT in VASP 6.6.1, as the difference of total energies with and without a core hole, corrected on a surface for the hole's periodic images. Each functional takes the same structure, which r²SCAN+rVV10 in our DFT code relaxed, mostly from a learned potential's proposal. Each element's binding energies are tied to one measured line, so the functionals' agreement on their size shows little, and it's their changes between members that test them. The runs have a frozen core, and on our test molecules r²SCAN's 2p shifts of Al, Si, P and S were on average 6 to 7% larger than all-electron PySCF's, by up to 0.6 eV, and some metals' were off by as large a share or more. A small shift whose initial- and final-state parts nearly cancel can be off by a larger one. A member with unlike atoms of an element gives the sort that its note names. Unless the quantity names an element, that atom can be of another element from one member to the next, as the one that binds comes first. Outside metals each face has its own zero, its vacuum level, so a change of binding energy between faces includes that of their potentials, and spectra wouldn't show it as it stands. Members can differ in their site and coverage, and their own records have the known errors."], "members": [{"member": "Mo(110), with half a layer of O in threefold hollows (2×1)", "note": "1s of C in hexyne, bonded to 3 H and C; counted from free hexyne's C bonded to 3 H and C; its sort is unchecked against measurements", "r²SCAN": -1.12, "RPBE": -1.19, "PBEsol": -1.06}, {"member": "Ru(0001), with a quarter layer of O in hcp hollows (2×2)", "note": "1s of C in hexyne, bonded to 3 H and C; counted from free hexyne's C bonded to 3 H and C; its sort is unchecked against measurements", "r²SCAN": -1.02, "RPBE": -1.16, "PBEsol": -0.99}], "agreement": {"margin": 0.1, "all methods": {"on_each_member's_sign": {"agree": 2, "disagree": 0}, "on_each_pair's_order": {"agree": 0, "disagree": 0, "too_close_to_tell": 1}}, "RPBE against r²SCAN": {"on_each_member's_sign": {"agree": 2, "disagree": 0}, "on_each_pair's_order": {"agree": 0, "disagree": 0, "too_close_to_tell": 1}, "mean_difference": -0.105, "mean_absolute_difference_as_percent_of_the_mean_size": 9.8, "mean_absolute_difference_in_changes_between_members_as_percent_of_their_mean_size": 70.0}, "PBEsol against r²SCAN": {"on_each_member's_sign": {"agree": 2, "disagree": 0}, "on_each_pair's_order": {"agree": 0, "disagree": 0, "too_close_to_tell": 1}, "mean_difference": 0.045, "mean_absolute_difference_as_percent_of_the_mean_size": 4.2, "mean_absolute_difference_in_changes_between_members_as_percent_of_their_mean_size": 30.0}}}, {"quantity": "shift from the substrate's own line, of a surface atom that the species has changed, in eV", "methods_and_checks": ["Plane-wave PAW DFT in VASP 6.6.1, as the difference of total energies with and without a core hole, corrected on a surface for the hole's periodic images. Each functional takes the same structure, which r²SCAN+rVV10 in our DFT code relaxed, mostly from a learned potential's proposal. Each element's binding energies are tied to one measured line, so the functionals' agreement on their size shows little, and it's their changes between members that test them. The runs have a frozen core, and on our test molecules r²SCAN's 2p shifts of Al, Si, P and S were on average 6 to 7% larger than all-electron PySCF's, by up to 0.6 eV, and some metals' were off by as large a share or more. A small shift whose initial- and final-state parts nearly cancel can be off by a larger one. A member with unlike atoms of an element gives the sort that its note names. Unless the quantity names an element, that atom can be of another element from one member to the next, as the one that binds comes first. Outside metals each face has its own zero, its vacuum level, so a change of binding energy between faces includes that of their potentials, and spectra wouldn't show it as it stands. Members can differ in their site and coverage, and their own records have the known errors."], "members": [{"member": "Mo(110), with half a layer of O in threefold hollows (2×1)", "note": "3d5/2 of surface Mo bonded to O and 10 Mo, and to C of the species; the mean of 1 at 0.06 and 1 at 0.34 in r²SCAN; its sort is unchecked against measurements", "r²SCAN": 0.2, "RPBE": 0.16, "PBEsol": 0.15}, {"member": "Ru(0001), with a quarter layer of O in hcp hollows (2×2)", "note": "3d5/2 of surface Ru bonded to O and 9 Ru, and to C of the species; its sort is unchecked against measurements", "r²SCAN": 0.11, "RPBE": 0.11, "PBEsol": 0.1}], "agreement": {"margin": 0.1, "all methods": {"on_each_member's_sign": {"agree": 1, "disagree": 0, "too_close_to_tell": 1}, "on_each_pair's_order": {"agree": 0, "disagree": 0, "too_close_to_tell": 1}}, "RPBE against r²SCAN": {"on_each_member's_sign": {"agree": 2, "disagree": 0}, "on_each_pair's_order": {"agree": 0, "disagree": 0, "too_close_to_tell": 1}, "mean_difference": -0.02, "mean_absolute_difference_as_percent_of_the_mean_size": 12.9, "mean_absolute_difference_in_changes_between_members_as_percent_of_their_mean_size": null}, "PBEsol against r²SCAN": {"on_each_member's_sign": {"agree": 1, "disagree": 0, "too_close_to_tell": 1}, "on_each_pair's_order": {"agree": 0, "disagree": 0, "too_close_to_tell": 1}, "mean_difference": -0.03, "mean_absolute_difference_as_percent_of_the_mean_size": 19.4, "mean_absolute_difference_in_changes_between_members_as_percent_of_their_mean_size": null}}}]}